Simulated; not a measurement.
{"formula": "Zn2SeS", "space_group": "P-4m2", "property": "relaxed structure and formation energy", "method": {"name": "r²SCAN", "program": "dft", "known_error": "On compounds other than oxides and halides in our tests, it missed measured formation enthalpies by 0.06 eV per atom and volumes by 1.6% on average. Its competing phases and elements may have used one too. Put on one zero, their energies agreed within 0.13 meV per atom in nine of ten, but about one magnetic run in fifty ended in another state."}, "notes": ["A learned potential took the relaxation's first steps, and DFT finished it. No distortion of lower symmetry was looked for, except any that an order of spins or orbitals brings, so the crystal may be unstable against one.", "The hull is built from a list of measured and predicted phases of these elements, in the same method. Most of those were relaxed by a learned potential and then loosely by DFT, which in a few left the potential's cell as it was.", "The formation energy is relative to hcp Zn, trigonal Se and orthorhombic S₈.", "The relaxed crystal is itself among the listed phases, one from the Materials Project.", "The gap in r²SCAN is typically 20 to 30% too narrow, by our tests."], "caution": "Some of these results are doubtful; see the notes after them.", "values": {"formation_energy_eV_per_atom": -0.906, "energy_above_hull_meV_per_atom": 10, "cohesive_energy_eV_per_atom": 3.01, "band_gap_eV": 2.16, "gap_is_direct": true, "least_direct_gap_eV": 2.16, "density_g_per_cm3": 4.76, "volume_Å3_per_atom": 21.11, "magnetic_order": "none", "dimensions_of_bonding": 3, "is_polar": false, "nearest_neighbours_Å": {"Zn–S": 2.35, "Zn–Se": 2.44}, "neighbours": {"Zn": "2 S at 2.35 Å and 2 Se at 2.44 Å [ZnS₂Se₂ tetrahedron]", "Se": "4 Zn at 2.44 Å", "S": "4 Zn at 2.35 Å"}, "shortest_distances_of_other_pairs_Å": {"Zn–Zn": 3.81}, "lowest_mixture_of_other_formulas": [{"formula": "ZnS", "space_group": "F-43m", "share_of_atoms": 0.5, "formation_energy_eV_per_atom": -0.982, "structure_is_from": "the Materials Project"}, {"formula": "ZnSe", "space_group": "F-43m", "share_of_atoms": 0.5, "formation_energy_eV_per_atom": -0.851, "structure_is_from": "the Materials Project"}], "energy_above_that_mixture_meV_per_atom": 10}, "structure": {"cell": {"a": 3.909, "c": 5.527}, "sites": [["Zn", "2g", 0, 0.5, 0.2629], ["Se", "1a", 0, 0, 0], ["S", "1c", 0.5, 0.5, 0.5]], "relaxed_in": "r²SCAN", "before_relaxation": {"source": "a calculated one from the Materials Project", "space_group": "P-4m2", "cell": {"a": 3.909, "c": 5.522}, "sites": [["Zn", "2g", 0, 0.5, 0.2631], ["Se", "1a", 0, 0, 0], ["S", "1c", 0.5, 0.5, 0.5]]}}, "notes_on_the_results": {"notes": ["Through its 2 Se and 2 S, Zn shares corners with 12 Zn (Zn–S/Se–Zn 107 to 112°).", "Another structure of this formula, one from the Materials Project in space group R3m, lies 3 meV per atom above the crystal, which counts as a tie, and has nearly the same volume.", "No moments survive from a start with parallel spins.", "The band gap is direct, at Γ."]}, "run_times": {"relaxation_and_ground_state": ["The learned potential PET-MAD, first guess at the structure, which DFT may not use (4 atoms): 11 s on 4 vCPUs (AMD EPYC).", "r²SCAN single point, 2 runs (4 atoms): 7 s (96 k-points, spin-polarised) and 7 s (490 k-points) on 4 vCPUs (AMD EPYC).", "r²SCAN relaxation (4 atoms, 96 k-points, 4 steps): 4 s on 4 vCPUs (AMD EPYC).", "r²SCAN single point with band energies, 2 runs (4 atoms, 96 k-points): 5 s (bands at 3 k-points) and 8 s (bands at 88 k-points) on 4 vCPUs (AMD EPYC).", "Together these used 2.8 vCPU-minutes."]}}